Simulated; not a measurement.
{"conductor": "Mo (bcc)", "grain_boundary": "asymmetric 40.5° boundary (5 -14 3)/(-5 -13 6) (Σ23)", "guest": "C", "series": ["One C atom in each repeat of the asymmetric 40.5° boundary (5 -14 3)/(-5 -13 6) (Σ23) of Mo (bcc)"], "method_of_the_energies": "Plane-wave PAW DFT in our DFT code, at 0 K, without vibrations or spin–orbit coupling. The periodic cell has 288 atoms, and two boundaries about 15 Å apart, which an inversion makes alike. r²SCAN relaxed its atoms (to 0.015 eV/Å, on a coarser mesh, and without the program's test for saddles) and its third vector. The energies are single points on a mesh of 14 k-points in the whole zone, in a single layer along the normal, with a Gaussian smearing of 0.15 eV extrapolated to none, and with the search for lower electronic states on. Those in PBEsol and RPBE are on r²SCAN's structures, scaled evenly to each method's own bulk volume. The plane waves fade out smoothly around 540 eV in r²SCAN, 510 eV in PBEsol and 510 eV in RPBE. The segregation energy is the cost of moving the guest to the boundary from the perfect crystal, so a negative one favours the boundary. In the perfect crystal the guest has the lowest of 2 forms that r²SCAN relaxed, in holes that a learned potential proposed or in an atom's place. That cell is fixed, and has 144 sites and 64 k-points. Any of the host's atoms that are gained or lost count at the bulk's energy. The clean boundary has the same cutoffs and k-points.", "method_of_the_resistance": "Landauer transmission at zero bias between two semi-infinite perfect crystals, from plane-wave PAW DFT in our DFT code, in r²SCAN, PBEsol and LAK (the meta-GGA of Lebeda, Aschebrock and Kümmel), all on one structure. The junction's potential comes from a slab of 433 atoms, with about 15 Å or more of each crystal, k-points that span 38 Å or more, a Gaussian smearing of 0.1 eV and no search for lower electronic states. Each crystal's potential comes from a bulk run of its own. The plane waves fade out smoothly around 540 eV in r²SCAN, 510 eV in PBEsol and 570 eV in LAK. The conductance per area, G, is averaged over the electrons' energies at 300 K, with the atoms at rest, and is summed over 42 inequivalent k-points in r²SCAN, on a fixed mesh of 10×8. With G₁ and G₂ the perfect crystals' ballistic conductances, the specific resistance is 1/G − (1/G₁ + 1/G₂)/2, a formula that takes the arriving electrons' directions to be randomised. 1 fΩ m² is 10⁻¹⁵ Ω m². The junction is one boundary of the periodic cell, cut midway to the next on each side, and not relaxed again. The program's second, refined self-consistent run was left out.", "structure_found_by": "The clean boundary is the lowest that r²SCAN relaxed after a search on learned potentials. The learned potential PET-MAD relaxed one C atom in each of 262 of the boundary's holes, which gave 82 unlike sites that lie within 4 Å of its plane and beside a disturbed atom. This series takes that potential's three lowest, and others spread evenly over its ranks. This one was number 61 from the lowest, and r²SCAN relaxed it, with no annealing. The guests repeat with the cell.", "tests": "For three lone O and C atoms at such boundaries in Ru and Cu, finer meshes at the boundary changed the segregation energy by at most 0.025 eV (2.5%). A finer sum over k-points, with 15 Å of each crystal in place of 11, changed the added resistance by at most 3% of itself. Thicker grains weren't tested with a guest. Without one, grains about 1.7 times as thick changed the resistance by 7% in MoSi2, by 4% in Cu and by under 2% in seven other conductors. On 15 ordered grain boundaries in 11 conductors, 25 Å of each crystal in the slab changed the resistance by at most 0.5%. As a second code, SIESTA with TBtrans repeated 21 of our smaller general boundaries and faults in PBEsol, on the same structures and by the same formula. Of those, 9 had guests, and all were drawn at random. Our DFT code's whole resistance differed from SIESTA's by a median 0.9%, and by at most 19%.", "lab_check": "We found no usable measurement of what a known amount of an impurity adds to a boundary's resistance. On elemental metals' clean boundaries this method missed its lab check, as in earlier studies, since real polycrystals resisted up to several times as much. These energies haven't been compared with measurements.", "geometry": {"chosen": "At random, from the boundaries with unlike planes on the two sides that fit a small periodic cell, are turned by over 15° and lie over 10° from a symmetric one, leaving out those near Σ3 to Σ11. It stands for a general boundary, but isn't a draw from a real film's.", "lower grain": {"plane": "(5 -14 3)", "along_x": "[-1 -1 -3]"}, "upper grain": {"plane": "(-5 -13 6)", "along_x": "[-1 -1 -3]"}, "disorientation_deg": 40.5, "that_smallest_equivalent_rotation's_axis_from_the_boundary's_normal_deg": 90, "sigma": 23, "largest_strain_of_either_grain_in_the_plane_percent": 0.0, "r²SCAN_lattice_constants_A": [3.151, 3.151, 3.151]}, "guests_per_nm2": 0.66, "segregation_energy_eV": {"r²SCAN": -0.61, "PBEsol": -0.53, "RPBE": -0.47}, "resistance": {"r²SCAN": {"specific_resistance_fOhm_m2": 0.974, "conductance_per_fOhm_m2": 0.5571, "perfect_crystal's_ballistic_conductance_per_fOhm_m2": {"lower grain": 1.23, "upper grain": 1.21}, "percent_of_channels_reflected": {"lower grain": 54.6, "upper grain": 53.9}, "percent_that_must_reflect_for_want_of_a_channel_at_the_same_wavevector_of_this_cell": {"lower grain": 4.0, "upper grain": 3.0}, "change_in_the_resistance_on_every_other_k_point_percent": 1.4}, "PBEsol": {"specific_resistance_fOhm_m2": 0.932, "conductance_per_fOhm_m2": 0.5785, "perfect_crystal's_ballistic_conductance_per_fOhm_m2": {"lower grain": 1.26, "upper grain": 1.25}, "percent_of_channels_reflected": {"lower grain": 54.2, "upper grain": 53.7}, "percent_that_must_reflect_for_want_of_a_channel_at_the_same_wavevector_of_this_cell": {"lower grain": 4.0, "upper grain": 3.0}, "change_in_the_resistance_on_every_other_k_point_percent": 0.2}, "LAK": {"specific_resistance_fOhm_m2": 1.03, "conductance_per_fOhm_m2": 0.5313, "perfect_crystal's_ballistic_conductance_per_fOhm_m2": {"lower grain": 1.18, "upper grain": 1.16}, "percent_of_channels_reflected": {"lower grain": 55.1, "upper grain": 54.3}, "percent_that_must_reflect_for_want_of_a_channel_at_the_same_wavevector_of_this_cell": {"lower grain": 4.0, "upper grain": 3.0}, "change_in_the_resistance_on_every_other_k_point_percent": 1.4}}, "its_range_across_methods_as_percent_of_their_mean": 9.9, "resistivity_that_one_such_boundary_across_a_line_every_10_nm_would_add_uOhm_cm": {"r²SCAN": 9.74, "PBEsol": 9.32, "LAK": 10.3}, "the_clean_boundary": {"r²SCAN_energy_J_m2": 2.13, "specific_resistance_fOhm_m2": {"r²SCAN": 0.928, "PBEsol": 0.891, "LAK": 0.975}}, "added_resistance": {"fOhm_m2": {"r²SCAN": 0.046, "PBEsol": 0.041, "LAK": 0.054}, "as_percent_of_the_clean": {"r²SCAN": 5.0, "PBEsol": 4.6, "LAK": 5.5}, "agreement": "Every method has the resistance rise.", "fOhm_m2_on_every_other_k_point": {"r²SCAN": 0.05, "PBEsol": 0.04, "LAK": 0.058}}, "the_boundary": {"about": "In r²SCAN, against the perfect crystal with as many atoms. An atom is disturbed if its dozen or so nearest neighbours lie, as a root mean square, over 0.27 Å from their places on either side. Those counts, the distances and the holes are of the host's atoms alone. A guest's neighbours reach to 1.25 times its shortest bond to another element, allowing for the atoms' sizes.", "guests": [{"height_over_the_boundary's_plane_A": 1.7, "neighbours_A": [["Mo", 1.99], ["Mo", 2.0], ["Mo", 2.13], ["Mo", 2.24], ["Mo", 2.35], ["Mo", 2.36]], "Voronoi_volume_A3": 10.6, "Bader_charge_e": -1.49}], "the_guest_in_the_bulk": {"sort": "an added atom", "neighbours_A": [["Mo", 1.95], ["Mo", 1.95], ["Mo", 2.18], ["Mo", 2.18], ["Mo", 2.18], ["Mo", 2.18]], "Voronoi_volume_A3": 9.2, "Bader_charge_e": -1.56}, "farthest_that_a_host_atom_moved_A": 0.71, "with_the_guests": {"repeat's_area_A2": 150.6, "excess_volume_A3_per_A2": 0.27, "disturbed_atoms_per_nm2": 33.9, "thickness_of_their_layer_A": 5.8, "change_in_pairs_within_3.8_A_per_nm2": {"Mo–Mo": -10.0}, "shortest_distances_A": {"Mo–Mo": {"here": 2.42, "in_the_bulk": 2.73}}, "roomiest_hole's_distance_to_its_atoms_A": {"here": 2.14, "in_the_bulk": 1.76}}, "clean": {"repeat's_area_A2": 150.6, "excess_volume_A3_per_A2": 0.23, "disturbed_atoms_per_nm2": 34.5, "thickness_of_their_layer_A": 5.6, "change_in_pairs_within_3.8_A_per_nm2": {"Mo–Mo": -10.6}, "shortest_distances_A": {"Mo–Mo": {"here": 2.42, "in_the_bulk": 2.73}}, "roomiest_hole's_distance_to_its_atoms_A": {"here": 2.12, "in_the_bulk": 1.76}}}, "structure": {"repeat_in_the_plane_A": [[10.4499, 0.0, 0.0], [0.95, 14.4074, 0.0]], "lower_crystal": {"fills_the_heights_below_A": 0.0, "vectors_A": [[-5.225, 0.0, 0.0], [-0.95, -14.4074, 0.0], [0.475, -5.1992, 0.2078]], "atoms_A": [["Mo", 10.687, 9.803, -0.104]]}, "atoms_between_A": [["Mo", 0.706, 4.615, 0.074], ["Mo", 5.931, 4.619, 0.076], ["Mo", 2.142, 13.809, 0.326], ["Mo", 7.366, 13.805, 0.332], ["Mo", 2.612, 8.609, 0.531], ["Mo", 7.836, 8.611, 0.531], ["Mo", 3.086, 3.424, 0.701], ["Mo", 8.311, 3.422, 0.708], ["Mo", 4.511, 12.606, 0.949], ["Mo", 9.74, 12.613, 0.959], ["Mo", 10.211, 7.425, 1.152], ["Mo", 4.987, 7.423, 1.159], ["Mo", 0.237, 2.238, 1.323], ["Mo", 5.464, 2.238, 1.326], ["Mo", 1.659, 11.417, 1.589], ["Mo", 6.891, 11.421, 1.593], ["Mo", 2.133, 6.241, 1.762], ["Mo", 7.359, 6.238, 1.765], ["Mo", 2.617, 1.034, 1.942], ["Mo", 7.847, 1.036, 1.962], ["Mo", 4.036, 10.231, 2.212], ["Mo", 9.256, 10.235, 2.219], ["Mo", 4.512, 5.058, 2.389], ["Mo", 9.733, 5.055, 2.391], ["Mo", 5.949, 14.251, 2.569], ["Mo", 11.161, 14.248, 2.582], ["Mo", 1.19, 9.054, 2.851], ["Mo", 6.411, 9.043, 2.853], ["Mo", 1.656, 3.864, 2.971], ["Mo", 6.877, 3.866, 2.978], ["Mo", 3.099, 13.028, 3.238], ["Mo", 8.326, 13.046, 3.264], ["Mo", 8.771, 7.876, 3.435], ["Mo", 3.546, 7.862, 3.444], ["Mo", 4.042, 2.679, 3.586], ["Mo", 9.274, 2.673, 3.597], ["Mo", 5.446, 11.847, 3.863], ["Mo", 10.657, 11.868, 3.873], ["Mo", 0.71, 6.673, 4.043], ["Mo", 5.946, 6.665, 4.068], ["Mo", 1.205, 1.469, 4.184], ["Mo", 6.435, 1.491, 4.218], ["Mo", 2.613, 10.67, 4.511], ["Mo", 7.837, 10.681, 4.517], ["Mo", 8.279, 5.48, 4.665], ["Mo", 3.06, 5.481, 4.667], ["Mo", 3.641, 0.25, 4.766], ["Mo", 8.823, 0.277, 4.871], ["Mo", 4.981, 9.497, 5.124], ["Mo", 10.2, 9.526, 5.129], ["Mo", 10.683, 4.296, 5.312], ["Mo", 5.444, 4.283, 5.316], ["Mo", 1.655, 13.467, 5.429], ["Mo", 6.903, 13.504, 5.44], ["Mo", 2.589, 3.122, 5.797], ["Mo", 2.116, 8.298, 5.8], ["Mo", 7.338, 8.284, 5.802], ["Mo", 7.842, 3.139, 5.809], ["Mo", 9.745, 7.12, 6.197], ["Mo", 4.525, 7.083, 6.22], ["Mo", 3.987, 12.323, 6.325], ["Mo", 9.192, 12.402, 6.395], ["Mo", 10.216, 1.881, 6.453], ["Mo", 4.976, 1.902, 6.479], ["Mo", 6.284, 11.124, 6.739], ["Mo", 1.055, 11.158, 6.743], ["Mo", 2.386, 0.613, 6.902], ["Mo", 1.528, 5.967, 7.05], ["Mo", 6.827, 5.911, 7.124], ["Mo", 7.473, 0.875, 7.155], ["Mo", 8.808, 9.872, 7.385], ["Mo", 3.59, 9.871, 7.385], ["Mo", 9.127, 4.619, 7.589], ["Mo", 3.74, 4.597, 7.658], ["Mo", 6.061, 13.897, 7.795], ["Mo", 11.277, 14.039, 7.814], ["Mo", 6.601, 3.225, 8.039], ["Mo", 1.637, 2.55, 8.188], ["Mo", 0.794, 9.057, 8.275], ["Mo", 6.023, 9.019, 8.281], ["Mo", 9.546, 7.021, 8.644], ["Mo", 4.261, 7.003, 8.664], ["Mo", 2.284, 11.732, 8.936], ["Mo", 7.5, 11.681, 8.947], ["Mo", 3.529, 14.021, 9.194], ["Mo", 8.806, 13.919, 9.203], ["Mo", 9.249, 2.068, 9.208], ["Mo", 4.074, 1.934, 9.238], ["Mo", 0.758, 4.519, 9.386], ["Mo", 5.371, 4.466, 9.71], ["Mo", 6.87, 6.635, 9.811], ["Mo", 1.729, 6.763, 9.826], ["C", 9.327, 4.095, 9.87], ["Mo", 9.885, 11.187, 9.905], ["Mo", 4.633, 11.222, 9.92], ["Mo", 8.35, 8.902, 9.942], ["Mo", 3.148, 8.97, 9.956], ["Mo", 5.978, 13.533, 10.384], ["Mo", 6.408, 1.454, 10.391], ["Mo", 11.196, 13.556, 10.396], ["Mo", 1.198, 1.481, 10.557], ["Mo", 2.713, 3.803, 10.802], ["Mo", 7.622, 3.775, 10.859], ["Mo", 9.259, 6.031, 10.99], ["Mo", 4.047, 6.154, 11.125], ["Mo", 5.496, 8.45, 11.182], ["Mo", 10.707, 8.46, 11.184], ["Mo", 6.942, 10.697, 11.32], ["Mo", 1.715, 10.728, 11.323], ["Mo", 8.355, 13.037, 11.593], ["Mo", 3.132, 13.056, 11.594], ["Mo", 8.787, 0.991, 11.759], ["Mo", 3.592, 0.974, 11.782], ["Mo", 10.213, 3.308, 11.905], ["Mo", 4.961, 3.259, 12.096], ["Mo", 1.226, 5.628, 12.251], ["Mo", 6.41, 5.654, 12.317], ["Mo", 7.872, 7.926, 12.444], ["Mo", 2.636, 7.963, 12.48], ["Mo", 9.306, 10.243, 12.586], ["Mo", 4.08, 10.264, 12.598], ["Mo", 5.488, 12.541, 12.781], ["Mo", 10.717, 12.55, 12.789], ["Mo", 5.962, 0.469, 13.015], ["Mo", 0.73, 0.499, 13.028], ["Mo", 7.36, 2.778, 13.248], ["Mo", 2.129, 2.787, 13.261], ["Mo", 8.807, 5.1, 13.478], ["Mo", 3.569, 5.116, 13.531], ["Mo", 10.219, 7.419, 13.663], ["Mo", 5.005, 7.455, 13.716], ["Mo", 6.435, 9.74, 13.862], ["Mo", 1.213, 9.749, 13.871], ["Mo", 7.867, 12.046, 14.03], ["Mo", 2.635, 12.06, 14.052], ["Mo", 9.296, 14.386, 14.26], ["Mo", 4.06, 14.387, 14.284], ["Mo", 9.754, 2.289, 14.485], ["Mo", 4.522, 2.288, 14.512], ["Mo", 0.719, 4.602, 14.716], ["Mo", 5.951, 4.614, 14.758], ["Mo", 2.148, 6.931, 14.947], ["Mo", 7.38, 6.932, 14.952], ["Mo", 8.806, 9.232, 15.109], ["Mo", 3.574, 9.249, 15.136]], "upper_crystal": {"fills_the_heights_above_A": 15.226, "vectors_A": [[-5.225, 0.0, 0.0], [-0.95, -14.4074, 0.0], [1.425, 2.3177, 0.2078]], "atoms_A": [["Mo", 8.803, 9.241, 15.122]]}}, "run_times": ["relaxations of the guest in the boundary's holes, on the learned potential PET-MAD (288 atoms): 974 s on 32 vCPUs (AMD EPYC).", "r²SCAN relaxation of the boundary with its guest, in our DFT code (288 atoms): 24 s on one H200.", "r²SCAN single points of the grains' perfect crystals, in our DFT code, 2 runs (1 atoms): 8 to 12 s each on one H200.", "r²SCAN relaxation of the clean boundary, in our DFT code (286 atoms): 16 s on one H200.", "relaxations of the guest in the perfect crystal's holes, on the learned potential PET-MAD (145 atoms): 44 s on 32 vCPUs (AMD EPYC).", "r²SCAN relaxation of the guest in the perfect crystal, in our DFT code, 2 runs (144 to 145 atoms): 14 to 24 s each on one H200.", "r²SCAN single point of the perfect supercell, in our DFT code, 2 runs (144 atoms): 8 to 79 s each on one H200.", "r²SCAN single point of the guest in the perfect crystal, in our DFT code (145 atoms): 89 s on one H200.", "PBEsol relaxation of the bulk, in our DFT code (1 atoms): 7 s on 16 vCPUs (AMD EPYC).", "PBEsol single point of the guest in the perfect crystal, in our DFT code (145 atoms): 55 s on one H200.", "PBEsol single point of the perfect supercell, in our DFT code (144 atoms): 38 s on one H200.", "RPBE relaxation of the bulk, in our DFT code (1 atoms): 9 s on 16 vCPUs (AMD EPYC).", "RPBE single point of the guest in the perfect crystal, in our DFT code (145 atoms): 60 s on one H100.", "RPBE single point of the perfect supercell, in our DFT code (144 atoms): 38 s on one H200.", "r²SCAN single point of the bicrystal with its guests, in our DFT code (288 atoms): 182 s on one H200.", "PBEsol single point of the bicrystal with its guests, in our DFT code (288 atoms): 92 s on one H200.", "PBEsol single points of the grains' perfect crystals, in our DFT code (1 atoms): 18 s on one H200.", "RPBE single point of the bicrystal with its guests, in our DFT code (288 atoms): 95 s on one H200.", "RPBE single points of the grains' perfect crystals, in our DFT code (1 atoms): 10 s on one H200.", "r²SCAN single point of the bicrystal, in our DFT code (286 atoms): 163 s on one H200.", "PBEsol single point of the bicrystal, in our DFT code (286 atoms): 86 s on one H200.", "RPBE single point of the bicrystal, in our DFT code (286 atoms): 91 s on one H200.", "r²SCAN transmission in our DFT code, 2 runs (432 to 433 atoms): 526 to 554 s each on one H200.", "PBEsol transmission in our DFT code, 2 runs (432 to 433 atoms): 504 to 567 s each on one H200.", "LAK transmission in our DFT code, 2 runs (432 to 433 atoms): 608 to 610 s each on one H200.", "r²SCAN relaxation of the boundary with its guests taken out again, in our DFT code (286 atoms): 28 s on one H200."]}